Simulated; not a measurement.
{"formula": "C6H4INS2", "space_group": "P2_12_12_1", "property": "orbital make-up of the electronic states", "method": {"name": "r²SCAN+rVV10, with Löwdin's projections of the states", "program": "our DFT code", "known_error": "In our tests on 61 crystals, our DFT code and VASP agreed within 0.05 eV on a centre and 1 point on a share nine times in ten, but another choice of orbitals often changes a share by 10 to 60% of itself, and typically moves a centre by 0.1 eV, or by 0.3 for an early metal's d and 0.7 for a metal's p."}, "notes": ["Our DFT code projects the states on free atoms' orbitals, made orthogonal by Löwdin's method, and our own script averages over energy, so counts and shares are approximate.", "A shell's centre is the mean energy of the middle 80% of its filled states, over all its element's atoms, and its marks are the means around their 10% and 90% points. Its count includes its share of the bonds, so a formally empty shell has one too.", "Energies are from the valence-band top, and states are counted down to −12 eV. A shell may have gaps between its marks, so its centre is a mean and needn't be a level. Weight in a distant band can pull a mark far out, and the centre too.", "The shares of the highest filled and the lowest empty state are means over any states that are degenerate with them. Those within 0.3 eV can differ, since a flatter band nearby can outweigh that state.", "The rest of the states lies in shells that aren't named, such as most elements' outer s, or in no orbital, as between the atoms.", "These states are calculated without spin–orbit coupling, which would split I 5p.", "The remaining notes are on the crystal's structure and ground state.", "With spin–orbit coupling a gap in r²SCAN+rVV10 is usually too narrow, so it needn't be nearer the real one than the gap without."], "caution": "Some of these results are doubtful; see the notes after them.", "structure": {"cell": {"a": 5.12, "b": 9.253, "c": 16.607}, "sites": [["C", "4a", 0.0481, 0.0312, 0.4601], ["C", "4a", 0.0265, 0.2198, 0.3257], ["C", "4a", 0.1428, 0.7354, 0.1101], ["C", "4a", 0.1336, 0.6412, 0.0438], ["C", "4a", 0.2083, 0.1069, 0.3285], ["C", "4a", 0.2221, 0.0152, 0.396], ["H", "4a", 0.0533, 0.9574, 0.5107], ["H", "4a", 0.0209, 0.2917, 0.2744], ["H", "4a", 0.2714, 0.6536, 0.9947], ["H", "4a", 0.2842, 0.8226, 0.1109], ["N", "4a", 0.074, 0.5705, 0.6989], ["S", "4a", 0.0407, 0.1172, 0.8868], ["S", "4a", 0.0704, 0.9384, 0.7542], ["I", "4a", 0.037, 0.6328, 0.3967]], "relaxed_in": "r²SCAN+rVV10", "starting_structure": "a measured one from the Crystallography Open Database"}, "values": {"filled_shells": {"C 2p": {"electrons_per_atom": 2.9, "centre_eV": -5.66, "lower_mark_eV": -10.6, "upper_mark_eV": -2.0}, "H 1s": {"electrons_per_atom": 0.7, "centre_eV": -6.47, "lower_mark_eV": -10.8, "upper_mark_eV": -4.0}, "N 2p": {"electrons_per_atom": 3.5, "centre_eV": -4.73, "lower_mark_eV": -8.8, "upper_mark_eV": -2.4}, "S 3p": {"electrons_per_atom": 3.3, "centre_eV": -5.03, "lower_mark_eV": -9.3, "upper_mark_eV": -1.9}, "I 5p": {"electrons_per_atom": 5.5, "centre_eV": -0.56, "lower_mark_eV": -1.6, "upper_mark_eV": -0.2}}, "shares_within_0.3_eV_of_the_valence_band_top_percent": {"I 5p": 77, "S 3p": 12, "C 2p": 6, "N 2p": 2, "the rest": 2}, "shares_within_0.3_eV_of_the_conduction_band_bottom_percent": {"S 3p": 42, "N 2p": 29, "C 2p": 15, "I 5p": 10, "the rest": 4}, "shares_of_the_highest_filled_state_percent": {"I 5p": 68, "S 3p": 18, "C 2p": 8, "N 2p": 3, "the rest": 3}, "shares_of_the_lowest_empty_state_percent": {"S 3p": 43, "N 2p": 29, "C 2p": 16, "I 5p": 8, "the rest": 4}}, "ground_state": {"method": "r²SCAN+rVV10", "program": "our DFT code", "energy_above_hull_meV_per_atom": 327, "magnetic_order": "none"}, "notes_on_the_results": {"notes": ["What a shell has below the lowest energy that is counted, as in the 2s bands of N, O and F, is left out, so its count can be short. That limit may run through a band here, so the marks and centres of C 2p and H 1s may depend on it.", "The remaining notes are on the crystal's structure and ground state.", "In our tests on crystals of molecules, so narrow a gap in r²SCAN+rVV10 was typically 25 to 40% narrower than HSE06's, which may itself be too narrow."]}, "run_times": {"this_property": ["Our DFT code, r²SCAN+rVV10 single point with density of states (56 atoms, 45 k-points, 264-point k-mesh for the density of states): 6.1 min on 16 vCPUs (Intel Xeon)."]}}